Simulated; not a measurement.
{"formula": "Ba2Al7Sn", "space_group": "P-4m2", "property": "Bader charges", "method": {"name": "r²SCAN, with Bader's analysis of the density", "program": "our DFT code", "known_error": "In our tests on over 100 crystals, our DFT code's and VASP's mean charges of an element differed by 0.01 e in the median, and by about 0.3 e at most, in perchlorates, where our DFT code's match a calculation with all the electrons."}, "notes": ["Sites are numbered by element in the order of the structure's list, and are given only where an element's atoms differ by 0.05 e or more.", "A Bader charge is not an oxidation state: in a salt it's usually smaller, and in an alloy it also counts how the atoms share the space.", "Our own script averages the atoms' charges, and gives any maximum of the density on a bond between two like atoms of a non-metal or metalloid to those atoms.", "Electrons between the atoms, as in an electride, count as an atom's unless the density has a maximum there.", "The values leave out spin–orbit coupling."], "values": {"mean_charges_e": {"Ba": 1.18, "Al": -0.16, "Sn": -1.23}, "charges_of_unlike_sites_e": {"Al1": -0.2, "Al2": -0.21, "Al3": -0.21, "Al4": 0.02, "Al5": -0.28}, "mean_basin_volumes_Å3": {"Ba": 27.1, "Al": 22.6, "Sn": 33.5}}, "structure": {"cell": {"a": 4.689, "c": 11.182}, "sites": [["Ba", "2g", 0, 0.5, 0.2455], ["Al", "1a", 0, 0, 0], ["Al", "1b", 0.5, 0.5, 0], ["Al", "1c", 0.5, 0.5, 0.5], ["Al", "2g", 0, 0.5, 0.6344], ["Al", "2g", 0, 0.5, 0.8739], ["Sn", "1d", 0, 0, 0.5]], "relaxed_in": "r²SCAN", "starting_structure": "a calculated one from the Alexandria database"}, "ground_state": {"method": "r²SCAN", "program": "our DFT code", "energy_above_hull_meV_per_atom": 29, "magnetic_order": "none"}, "run_times": {"this_property": ["Our DFT code, r²SCAN single point with Bader charges (10 atoms, 384 k-points): 27 s on 4 vCPUs (AMD EPYC)."]}}